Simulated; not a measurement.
{"formula": "Ag2GaBS4", "space_group": "I-4", "property": "point defect", "of": {"defect": "Co on Ga's site"}, "method": {"name": "r²SCAN supercell at one k-point, searched from several starting structures in PBEsol, corrected for its size, and set against HSE06's band edges", "program": "VASP 6.6.1, with our DFT code for the band edges and the permittivity, and pydefect 0.10.1 for the correction", "known_error": "Twenty-nine levels of Ti to Cu, nearly all in tetrahedral semiconductors, were 0.2 eV from measured ones on average, but both in gaps of over 3.5 eV were 0.8 too high; formation energies were 0.5 eV off for Schottky and Frenkel pairs, nearly all in halides, and a like calculation of neutral oxygen vacancies was 0.8 eV off."}, "notes": ["Charges from +2 to −4 were calculated, in a supercell of 48 atoms whose images lie 10.1 Å apart. There, at one mean-value k-point, away from Γ, VASP relaxed 35 defect structures with PBEsol, and then, with r²SCAN, the best at each charge that the defect held. A relaxation stops, often at its first step in the second functional, once it is predicted to gain under 4 meV more in the first or 8 meV in the second, and that gain is counted. One that runs out of steps may have up to 50 meV left. The size correction (after Kumagai and Oba) uses a static permittivity of 9.0 to 9.5 by axis.", "An electron that might trap itself beside it wasn't sought. Only the nearest neighbours are listed, so longer bonds may be left out.", "The remaining notes are on the crystal's structure and ground state.", "r²SCAN puts Cu's and Ag's filled d levels too high, so such a compound's gap is typically 0.6 to 1.1 eV too narrow, and can close."], "caution": "Some of these results are doubtful; see the notes after them.", "values": {"stable_charges": null, "transition_levels": null, "formation_energy_with_fermi_level_at_valence_band_top_eV": null, "formation_energy_with_fermi_level_in_mid_gap_eV": null}, "structure": {"cell": {"a": 5.611, "c": 9.543}, "sites": [["Ag", "2a", 0, 0, 0], ["Ag", "2c", 0, 0.5, 0.25], ["Ga", "2b", 0, 0, 0.5], ["B", "2d", 0, 0.5, 0.75], ["S", "8g", 0.1853, 0.2802, 0.637]], "relaxed_in": "r²SCAN", "starting_structure": "a calculated one from the Alexandria database"}, "ground_state": {"method": "r²SCAN", "program": "our DFT code", "energy_above_hull_meV_per_atom": 20, "magnetic_order": "none"}, "notes_on_the_results": {"notes": ["The band edges are HSE06's, by our DFT code, 2.8 eV apart. Aligned by the mean electrostatic potential, HSE06's valence-band top lies 0.51 eV below r²SCAN's, and its conduction-band bottom 0.21 eV above r²SCAN's, whose gap is 2.09 eV with the supercell's settings. Unless it is said below, a deep level stays put while those edges move, so its depth changes by that edge's shift.", "The defect's levels aren't settled, since at a charge of −4 the whole cell rearranged. Started from the same rearrangement, the perfect supercell gains nothing that matters in PBEsol, so the rearrangement is the defect's own, and reaches too far for this cell.", "The study goes on without counting those runs of the defect, so none of the numbers below is settled. As the Fermi level rises through the gap, the defect's charge goes from 0 to −1, then −2. (0/−1) lies 0.96 eV above the valence-band top and 1.86 eV below the conduction-band bottom. (−1/−2) lies 2.80 eV above the valence-band top and 0.02 eV below the conduction-band bottom.", "At a charge of 0, with four unpaired electrons and 68% of the atoms' spin on one Co, it has 4 S at 2.26 Å, where Ga had 4 S at 2.29 Å. At a charge of −1, with three unpaired electrons and 85% of the atoms' spin on one Co, it has 4 S at 2.27 Å, where Ga had 4 S at 2.29 Å. At a charge of −2, with two unpaired electrons and 93% of the atoms' spin on one Co, it has 4 S at 2.23 to 2.32 Å, where Ga had 4 S at 2.29 Å.", "Formation energy, not settled: −0.12 eV with the Fermi level in mid-gap (0.32 eV at the valence-band top and −1.56 eV at the conduction-band bottom), under the conditions of growth that favour the defect most, with chemical potentials, counted from the elements at 0 K, of −1.14 eV for Co and −2.06 eV for Ga, in equilibrium with solid AgGaS₂ from the Materials Project and solid AgCoS₂ from OQMD. Where the energy is below zero, the defect would form until it had moved the Fermi level. These energies put the crystal 20 meV per atom above its competing phases of other formulas, which is within the functional's error, so it is taken as level with them, which narrows the chemical potentials' range or fixes them.", "At a charge of 0 the defect can capture an electron from the conduction-band bottom, which frees 1.86 eV. Its luminescence isn't settled, since its levels aren't, so these numbers are only for information. The atoms then move, by 1.3 amu^½ Å in mass-weighted distance, and give 0.13 eV to phonons, so the emission peaks at 1.73 eV. Of that relaxation, 0.08 eV is the correction for the cell's size, mostly for the ions' polarisation beyond it. The motion and its forces are only those within the cell. They relax too little within the cell for the phonons' energy to be told from noise, but by a classical estimate the band is 0.19 eV wide at half its height at 300 K. As it came, that energy is 58 meV, for a Huang–Rhys factor of 2.3, which is only for information. The two states' parabolas cross 5.7 eV up, which is the classical barrier to capture without light. Any error in HSE06's gap passes into these energies.", "At a charge of −4 at least one starting structure didn't settle, or rearranged the whole cell, and is left out. Where Co has a partly filled d or f shell, its levels are less sure, since r²SCAN misplaces such a shell. That near the conduction-band bottom, and at so high a charge, (−1/−2) may not lie in the gap at all, given the error of the correction for the cell's size.", "These further numbers aren't settled. Another state at a charge of −4 isn't counted, since the whole cell rearranged. If it is counted, then by r²SCAN's own states, at +2, +1, 0, −1, −2, −3 and −4, the uncounted state at a charge of −4 misses being stable by 0.10 eV."]}, "run_times": {"this_property": ["Our DFT code, r²SCAN single point (8 atoms, 4×4×4 k-mesh): 8 s on 4 vCPUs (AMD EPYC).", "Our DFT code, HSE06 single point with band energies (8 atoms, 4×4×4 k-mesh, bands at 1 k-point): 25 s on 16 vCPUs (AMD EPYC).", "Our DFT code, r²SCAN single point with band energies (8 atoms, 5×5×5 k-mesh, bands at 4 k-points): 7 s on 4 vCPUs (AMD EPYC).", "Our DFT code, r²SCAN DFPT Γ-point phonons, permittivity and Born charges with their ground state (8 atoms, 5×5×5 k-mesh, further k-points of its own for the field's response): 21 s on 16 vCPUs (AMD EPYC).", "pydefect, finite-size charge corrections, 43 runs: 2 to 3 s each on 4 vCPUs, summing to 94 s.", "Its runs, timed or not, include those on the perfect crystal, and any on an element, but not those behind its hull of competing phases."]}}